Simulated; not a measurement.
{"formula": "Ba2InO3F", "space_group": "P4/nmm", "property": "point defect", "of": {"defect": "Sn on In's site"}, "method": {"name": "HSE06 supercell at one k-point, with the atoms held where r²SCAN left them after a search in PBEsol, and corrected for its size", "program": "VASP 6.6.1, with our DFT code for the band gap and the permittivities, and pydefect 0.10.1 for the correction"}, "notes": ["Charges from +1 to −1 were calculated, in a supercell of 112 atoms whose images lie 11.8 Å apart. There, at one mean-value k-point, away from Γ, VASP relaxed eleven defect structures with PBEsol, and then, with r²SCAN, the best at each charge that the defect held. A relaxation stops, often at its first step in the second functional, once it is predicted to gain under 4 meV more in the first or 8 meV in the second, and that gain is counted. One that runs out of steps may have up to 50 meV left. The size correction (after Kumagai and Oba) uses a static permittivity of 15 to 23 by axis.", "Only the nearest neighbours are listed, so longer bonds may be left out.", "The remaining notes are on the crystal's structure and ground state.", "The gap in r²SCAN is typically 20 to 30% too narrow, by our tests."], "caution": "Some of these results are doubtful; see the notes after them.", "structure": {"origin_choice": 2, "cell": {"a": 4.178, "c": 13.923}, "sites": [["Ba", "2c", 0.25, 0.25, 0.1021], ["Ba", "2c", 0.25, 0.25, 0.3801], ["In", "2c", 0.25, 0.25, 0.7663], ["O", "2c", 0.25, 0.25, 0.9179], ["O", "4f", 0.75, 0.25, 0.2591], ["F", "2c", 0.25, 0.25, 0.5743]], "relaxed_in": "r²SCAN", "starting_structure": "a calculated one from the Materials Project"}, "values": {"host_band_gap_eV": 3.62, "stable_charges": null, "transition_levels": [{"charges": "+1/-1", "above_valence_band_eV": null, "below_conduction_band_eV": null}]}, "ground_state": {"method": "r²SCAN", "program": "our DFT code", "energy_above_hull_meV_per_atom": 0, "magnetic_order": "none"}, "notes_on_the_results": {"notes": ["VASP then ran HSE06 on three of the defect's structures and on the perfect cell, with the atoms held. Those are the states that were stable in r²SCAN or might become so, and the hybrid hasn't tested any other charge. The valence-band top is the perfect cell's highest level, moved by r²SCAN's step from its k-point to the true top, and the gap of 3.6 eV is HSE06's by our DFT code.", "As the Fermi level rises through the gap, the defect's charge seems to go from +1 to −1. (+1/−1) isn't settled: at a charge of 0, the study in r²SCAN, with self-interaction taken out, traps its electron, and the hybrid binds it less than that study does, and by under 0.6 eV if at all, on a structure from that study. Whatever that state's energy, the charges +1 and −1 cross 3.19 eV above the valence-band top and 0.43 eV below the conduction-band bottom, so the donor level is at least that deep. The charge of −1 may not be stable at all, since the state at a charge of 0 may lie lower.", "Counting from the valence-band top, the study from r²SCAN's energies, in the same gap, has (+1/0) at 3.11 eV; (0/−1) at 3.22 eV. That study's energy at a charge of 0 isn't plain r²SCAN's, whose self-interaction tends to spread a carrier. The trapped electron's energy is taken from its orbital, as calculated in the same structure without that carrier. Not all of that study's levels are settled.", "At a charge of +1, it has 5 O at 2.01 to 2.04 Å, where In had 5 O at 2.12 Å. At a charge of −1, it has 5 O at 2.16 Å, where In had 5 O at 2.12 Å, and lies 0.3 Å off the site, and one F atom has moved 2.2 Å away from the defect's site.", "With self-interaction taken out, the study in r²SCAN traps an electron 0.51 eV from the conduction-band bottom, at a charge of 0. Methods can differ by half an eV or more on such a carrier, even on one structure.", "At a charge of −1 the extra electrons spread widely from each of the search's usual starting structures that settled in PBEsol, whose conduction band lies too low. So four distorted starting structures were relaxed again at a k-point where that band lies 0.98 eV higher. The lowest structure that kept those electrons localised was relaxed in r²SCAN at the usual k-point, and kept them there too.", "These further numbers aren't settled. A state at a charge of 0 isn't counted, since a carrier is bound less than in r²SCAN with its self-interaction taken out. If it is counted, then by HSE06's own states, at +1, 0 and −1, the metastable (+1/0) lies 0.07 eV below the conduction-band bottom.", "HSE06 often makes so wide a gap too narrow, by a few tenths of an eV or, in the widest, by over 2 eV, so levels may lie further from one edge or both than is given, and one just inside the true gap may be missed."], "on_the_method": {"known_error": "Twenty donors' levels were 0.13 eV from measured ones on average, but the eight deeper than 0.1 eV were 0.3 off and the worst 1.2."}}, "run_times": {"this_property": ["Our DFT code, r²SCAN single point (14 atoms, 36 k-points): 6 s on 4 vCPUs (AMD EPYC).", "Our DFT code, HSE06 single point with band energies (14 atoms, 36 k-points, bands at 1 k-point): 43 s on 16 vCPUs (AMD EPYC).", "Our DFT code, r²SCAN single point with band energies (14 atoms, 147 k-points, bands at 4 k-points): 11 s on 4 vCPUs (AMD EPYC).", "Our DFT code, r²SCAN DFPT Γ-point phonons, permittivity and Born charges with their ground state (14 atoms, 36 k-points, further k-points of its own for the field's response): 23 s on 16 vCPUs (AMD EPYC).", "pydefect, finite-size charge corrections, 19 runs: 2 to 7 s each on 4 vCPUs (AMD EPYC), summing to 67 s.", "Its runs, timed or not, include those on the perfect crystal, and the semilocal search for the defect's structures."]}}